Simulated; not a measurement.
{"series": "Single impacts of Ar at 75 eV on Si(100)-(2×1), with one Br on each dimer atom, along the normal", "what_changes": "the aim", "about": "These values are gathered from the members' own records, and the series may have further members that aren't given here. A pair of members is compared in the methods that have both. The methods disagree on it if two put it in opposite orders, each by more than any stated margin, and it's otherwise too close to tell if one is within that margin. Signs are counted likewise. A percentage is null where the mean size is within the margin. Agreement between methods doesn't show that they're right.", "quantities": [{"quantity": "the share of its energy that the projectile takes away, in %", "methods_and_checks": ["Each value is from one trajectory of a neutral atom into a slab at rest, by Born–Oppenheimer dynamics in VASP in the functional that is named. It hasn't been checked against measurements. The periodic cells are small, which can change what leaves and the damage. Such cells were tested against much larger ones with Ar, on a learned potential. Where either cell lost an atom off its top, both lost as many in about 70%. The counts of broken bonds differed by 28% of their mean. Bonds are judged by distance."], "members": [{"member": "a point 0.1 Å from the highest Si atom", "note": "It's left out, since recoils collided across the periodic cell's side. Its own record lists a doubt."}, {"member": "a point 0.1 Å from the highest atom, which is Br", "note": "In r²SCAN: The Ar is reflected, and keeps 11.52 eV (15.4% of its energy). Nothing else leaves within 551 fs. Once relaxed, atoms of the slab that have moved by over 1 Å: 11 Si and 2 Br (the deepest began 8.0 Å beneath the host's top), of which 2 took a like atom's place. The furthest move is 8.40 Å. Bonds between its remaining atoms that are broken: 19 Si–Si and 1 Si–Br. New ones: 21 Si–Si and 3 Si–Br (2.27 to 2.77 Å). Its own record lists a doubt.", "r²SCAN": 15.4}, {"member": "a point 0.1 Å from the middle of the widest gap between the top atoms", "note": "In r²SCAN: The Ar hasn't left by the end, when it's 2.9 Å beneath the host's top, with 0.0 eV of kinetic energy. Knocked out through the back: Si. The impact reaches the slab's back, so the slab wasn't relaxed. Its own record lists a doubt.", "r²SCAN": 0.0, "PBEsol": 0.0, "RPBE": 0.0}, {"member": "point 1 of an evenly scattered sequence", "note": "In r²SCAN: The Ar hasn't left by the end, when it's 1.3 Å above the host's top, with 0.1 eV of kinetic energy. Once relaxed it lies 2.3 Å above the host's top, 3.84 Å from the nearest Br. Knocked off the top: SiBr₂. Once relaxed, atoms of the slab that have moved by over 1 Å: 7 Si and 3 Br (the deepest began 8.0 Å beneath the host's top), of which 4 took a like atom's place. The furthest move is 7.35 Å. Bonds between its remaining atoms that are broken: 18 Si–Si and 2 Si–Br. New ones: 19 Si–Si and 3 Si–Br (2.24 to 2.77 Å). Its own record lists a doubt."}]}, {"quantity": "the projectile's greatest depth beneath the host's highest atom, in Å", "methods_and_checks": ["Each value is from one trajectory of a neutral atom into a slab at rest, by Born–Oppenheimer dynamics in VASP in the functional that is named. It hasn't been checked against measurements."], "members": [{"member": "a point 0.1 Å from the highest Si atom", "note": "Its own record lists a doubt.", "r²SCAN": -0.51}, {"member": "a point 0.1 Å from the highest atom, which is Br", "note": "Its own record lists a doubt.", "r²SCAN": -3.17}, {"member": "a point 0.1 Å from the middle of the widest gap between the top atoms", "note": "Its own record lists a doubt.", "r²SCAN": 3.91, "PBEsol": 4.26, "RPBE": 4.05}, {"member": "point 1 of an evenly scattered sequence", "note": "Its own record lists a doubt.", "r²SCAN": 0.18}]}, {"quantity": "the greatest kinetic energy of any of the slab's atoms, in eV", "methods_and_checks": ["Each value is from one trajectory of a neutral atom into a slab at rest, by Born–Oppenheimer dynamics in VASP in the functional that is named. It hasn't been checked against measurements."], "members": [{"member": "a point 0.1 Å from the highest Si atom", "note": "Its own record lists a doubt.", "r²SCAN": 32.91}, {"member": "a point 0.1 Å from the highest atom, which is Br", "note": "Its own record lists a doubt.", "r²SCAN": 54.19}, {"member": "a point 0.1 Å from the middle of the widest gap between the top atoms", "note": "Its own record lists a doubt.", "r²SCAN": 61.08, "PBEsol": 62.31, "RPBE": 61.02}, {"member": "point 1 of an evenly scattered sequence", "note": "Its own record lists a doubt.", "r²SCAN": 27.82}]}, {"quantity": "the potential energy at the step with the greatest force on the projectile, in eV", "methods_and_checks": ["Single points in VASP on structures from one r²SCAN trajectory for each member, counted from the slab at rest and the projectile far away. All the methods share those structures, and what an impact leaves is partly chance, so their agreement doesn't make a jump between members a trend. No such energy has been checked against a measurement."], "members": [{"member": "a point 0.1 Å from the highest Si atom", "note": "Its own record lists a doubt.", "r²SCAN": 35.13, "r²SCAN+rVV10": 34.97, "PBEsol": 33.8, "RPBE": 35.32}, {"member": "a point 0.1 Å from the highest atom, which is Br", "note": "Its own record lists a doubt.", "r²SCAN": 52.17, "r²SCAN+rVV10": 52.04, "PBEsol": 50.78, "RPBE": 52.28}, {"member": "a point 0.1 Å from the middle of the widest gap between the top atoms", "note": "Its own record lists a doubt.", "r²SCAN": 35.1, "r²SCAN+rVV10": 34.91, "PBEsol": 33.92, "RPBE": 35.66}, {"member": "point 1 of an evenly scattered sequence", "note": "Its own record lists a doubt.", "r²SCAN": 29.94, "r²SCAN+rVV10": 29.77, "PBEsol": 28.67, "RPBE": 30.13}], "agreement": {"margin": 0.2, "all methods": {"on_each_member's_sign": {"agree": 4, "disagree": 0}, "on_each_pair's_order": {"agree": 5, "disagree": 0, "too_close_to_tell": 1}}, "r²SCAN+rVV10 against r²SCAN": {"on_each_member's_sign": {"agree": 4, "disagree": 0}, "on_each_pair's_order": {"agree": 5, "disagree": 0, "too_close_to_tell": 1}, "mean_difference": -0.163, "mean_absolute_difference_as_percent_of_the_mean_size": 0.4, "mean_absolute_difference_in_changes_between_members_as_percent_of_their_mean_size": 0.3}, "PBEsol against r²SCAN": {"on_each_member's_sign": {"agree": 4, "disagree": 0}, "on_each_pair's_order": {"agree": 5, "disagree": 0, "too_close_to_tell": 1}, "mean_difference": -1.29, "mean_absolute_difference_as_percent_of_the_mean_size": 3.4, "mean_absolute_difference_in_changes_between_members_as_percent_of_their_mean_size": 1.0}, "RPBE against r²SCAN": {"on_each_member's_sign": {"agree": 4, "disagree": 0}, "on_each_pair's_order": {"agree": 5, "disagree": 0, "too_close_to_tell": 1}, "mean_difference": 0.262, "mean_absolute_difference_as_percent_of_the_mean_size": 0.7, "mean_absolute_difference_in_changes_between_members_as_percent_of_their_mean_size": 2.0}}}, {"quantity": "the lasting energy of the relaxed slab and of all that left it, in eV", "methods_and_checks": ["Single points in VASP on structures from one r²SCAN trajectory for each member, counted from the slab at rest and the projectile far away. All the methods share those structures, and what an impact leaves is partly chance, so their agreement doesn't make a jump between members a trend. No such energy has been checked against a measurement. The periodic cells are small, which can change what leaves and the damage. Such cells were tested against much larger ones with Ar, on a learned potential. Where either cell lost an atom off its top, both lost as many in about 70%. The counts of broken bonds differed by 28% of their mean. Bonds are judged by distance."], "members": [{"member": "a point 0.1 Å from the highest Si atom", "note": "It's left out, since recoils collided across the periodic cell's side. Its own record lists a doubt."}, {"member": "a point 0.1 Å from the highest atom, which is Br", "note": "One k-point couples the damage to its periodic images, so each method's value includes +1.27 eV, by which a shifted 2×2 mesh changes r²SCAN's on the same structures. Its own record lists a doubt.", "r²SCAN": 16.77, "r²SCAN+rVV10": 16.55, "PBEsol": 13.83, "RPBE": 15.34}, {"member": "a point 0.1 Å from the middle of the widest gap between the top atoms", "note": "The impact reaches the slab's back, so the slab wasn't relaxed. Its own record lists a doubt."}, {"member": "point 1 of an evenly scattered sequence", "note": "One k-point couples the damage to its periodic images, so each method's value includes +0.75 eV, by which a shifted 2×2 mesh changes r²SCAN's on the same structures. Its own record lists a doubt.", "r²SCAN": 15.97, "r²SCAN+rVV10": 16.18, "PBEsol": 14.09, "RPBE": 14.08}], "agreement": {"margin": 0.3, "all methods": {"on_each_member's_sign": {"agree": 2, "disagree": 0}, "on_each_pair's_order": {"agree": 0, "disagree": 0, "too_close_to_tell": 1}}, "r²SCAN+rVV10 against r²SCAN": {"on_each_member's_sign": {"agree": 2, "disagree": 0}, "on_each_pair's_order": {"agree": 1, "disagree": 0}, "mean_difference": -0.005, "mean_absolute_difference_as_percent_of_the_mean_size": 1.3, "mean_absolute_difference_in_changes_between_members_as_percent_of_their_mean_size": 53.7}, "PBEsol against r²SCAN": {"on_each_member's_sign": {"agree": 2, "disagree": 0}, "on_each_pair's_order": {"agree": 0, "disagree": 0, "too_close_to_tell": 1}, "mean_difference": -2.41, "mean_absolute_difference_as_percent_of_the_mean_size": 14.7, "mean_absolute_difference_in_changes_between_members_as_percent_of_their_mean_size": 132.5}, "RPBE against r²SCAN": {"on_each_member's_sign": {"agree": 2, "disagree": 0}, "on_each_pair's_order": {"agree": 1, "disagree": 0}, "mean_difference": -1.66, "mean_absolute_difference_as_percent_of_the_mean_size": 10.1, "mean_absolute_difference_in_changes_between_members_as_percent_of_their_mean_size": 57.5}}}]}